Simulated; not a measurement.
{"material": "ZrO2 with Sr on 6.25% of the cation sites and compensating vacancies on 3.12% of the O sites, with the dopants in quasi-random arrangement 3, stress-free", "series": ["ZrO2 with 2 Sr on cation sites and 2 anion vacancies, in a cell of 32 formula units, stress-free: the dopants' arrangement changes"], "method": "Plane-wave PAW DFT in our DFT code, with static nuclei, in a neutral periodic cell of 32 formula units, Zr30Sr2O62. Structures were searched with the learned potential PET-MAD, which also proposed the steps, and relaxed on r²SCAN+rVV10's forces at the k-point (¼, ¼, ¼). Values in r²SCAN, PBEsol and LDA are each relaxed again in that functional, on its own lattice, and HSE06's are single points on the r²SCAN+rVV10 structures. Energies, gaps and charges are taken on four k-points that include Γ, after a search for lower electronic states, which also tries spin in the main method, and in the others if the gap is narrow. A gap is between the last filled and the first empty level there, a defect's included. The smooth cutoff is centred at 570 eV, or 510 eV in HSE06. The cell's edges are free and its angles held, but for the monoclinic phase's own. The polar phase's long axis is a, its polar and spacer layers alternate along b, and its polar axis is c. Space groups are those of the pure oxides. Each phase was tested for a plateau by relaxing its atoms further, towards 0.001 eV/Å, and then its cell if they moved, and any fall of over 0.5 meV per formula unit was kept. The cations are in one fixed quasi-random arrangement. VASP 6.6.1 repeated the r²SCAN+rVV10 points at (¼, ¼, ¼) and 600 eV. Coordinations are Hoppe's effective ones, with their weighted bond lengths. PET-MAD tried each compensating vacancy or guest anion on each site in turn, separately in each stress-free phase. With several such vacancies that reaches only a few of their arrangements, so a phase's lowest one may lie several to tens of meV per formula unit under the one that is given. The search for the tetragonal phase leans against forms in which Hf and Zr lose their eighth bond, and of two searches for a sevenfold phase, one that keeps it whole is preferred to one that half collapses. Two cells' levels are lined up by the mean electrostatic potential at their O atoms. There is no vibrational, surface or interface energy.", "known_errors": ["The checks against measurements give mean differences, for r²SCAN+rVV10 unless another method is named. Our marks were set beforehand. A value's is in brackets, and changes between compositions or stresses have to be within 50% of their size, with 80% going the right way.", "The polar phase's lattice constants, against measured ones of HfO2 with Ce, Y or Zr and of ZrO2: 0.6% off on 16 values (mark 1%). This met our marks.", "The HSE06 gap, against a film of Hf0.5Zr0.5O2: 6% too high on 1 value (mark 10%). This met our marks.", "The tetragonal phase's energy over the monoclinic's at 0 K, against the heats of that change in hot HfO2 and ZrO2: 28% too high on 2 values (mark 30%); the change is 98% off. This missed our marks.", "Whether the dopants with which one lab found a high remanent polarisation (Y, La, Sr, Ba, Nd, Sm and Er) favour polar over monoclinic HfO2, at 6.25%, more than those with a low one (Al, Ga, In, Mg, Co and Ni): 42 of 42 pairs go the right way. This met our marks. The order within either group wasn't tested.", "Which way HfO2's phases move with more Y, Sr, Ba, Mg or Ce, against experiment: 5 of 6 go the right way. This met our marks. The wrong one is Mg's.", "Other dopants weren't checked, nor the effects of vacancies or strain.", "VASP's r²SCAN+rVV10 differs by 6% on 23 energies (of 36 meV per formula unit on average).", "In undoped crystals, on 33 energies (of 47 meV per formula unit on average), the differences from the RPA are 6% for r²SCAN+rVV10, 33% for r²SCAN, 13% for PBEsol, 35% for LDA and 50% for HSE06.", "A doped cell's stress-free phases are searched twice, the second time harder. So a lower form may remain.", "Another quasi-random arrangement of the dopants changed 84 energies between phases by 24% on average, and 28 meV per formula unit at most."], "energy_over_the_polar_phase_meV_per_formula_unit": {"monoclinic (P2₁/c)": {"r²SCAN+rVV10": -9.5, "r²SCAN": -23.4, "PBEsol": -25.5, "LDA": -12.7, "HSE06": -34.7, "r²SCAN+rVV10 in VASP": -10.0, "methods_agree_on_the_sign": "yes"}, "antipolar orthorhombic (Pbca)": {"r²SCAN+rVV10": -19.6, "r²SCAN": -17.6, "PBEsol": -17.4, "LDA": -20.7, "HSE06": -17.9, "r²SCAN+rVV10 in VASP": -19.4, "methods_agree_on_the_sign": "yes"}, "tetragonal (P4₂/nmc)": {"r²SCAN+rVV10": -26.6, "r²SCAN": -21.8, "PBEsol": -25.8, "LDA": -43.4, "HSE06": -24.7, "r²SCAN+rVV10 in VASP": -26.7, "methods_agree_on_the_sign": "yes"}}, "lowest_of_these": {"r²SCAN+rVV10": "tetragonal", "r²SCAN": "monoclinic or tetragonal (within 2 meV)", "PBEsol": "tetragonal or monoclinic (within 2 meV)", "LDA": "tetragonal", "HSE06": "monoclinic", "r²SCAN+rVV10 in VASP": "tetragonal", "note": "In r²SCAN+rVV10 a cell that isn't counted as its phase lies lower still: the Pbcn start's end."}, "changes": {"from": "ZrO2 with Sr on 6.25% of the cation sites and compensating vacancies on 3.12% of the O sites, stress-free", "the polar phase's own energy, in meV per formula unit": {"r²SCAN+rVV10": 9.0, "r²SCAN": 8.9, "PBEsol": 8.4, "LDA": 9.0, "HSE06": 9.4, "methods_agree_on_the_sign": "yes"}, "the monoclinic (P2₁/c) phase's energy over the polar phase's, in meV per formula unit": {"r²SCAN+rVV10": -11.1, "r²SCAN": -9.0, "PBEsol": -8.3, "LDA": -8.9, "HSE06": -5.6, "methods_agree_on_the_sign": "yes"}, "the antipolar orthorhombic (Pbca) phase's energy over the polar phase's, in meV per formula unit": {"r²SCAN+rVV10": 2.4, "r²SCAN": 2.3, "PBEsol": 2.1, "HSE06": 1.2, "methods_agree_on_the_sign": "too close to tell among these, but there is no value in LDA", "note": "The other case's record lists a doubt on this."}, "the tetragonal (P4₂/nmc) phase's energy over the polar phase's, in meV per formula unit": {"r²SCAN+rVV10": -13.0, "r²SCAN": -14.1, "PBEsol": -11.5, "LDA": -9.3, "HSE06": -16.3, "methods_agree_on_the_sign": "yes"}, "the polar phase's gap, in eV": {"r²SCAN+rVV10": 0.0, "r²SCAN": -0.01, "PBEsol": 0.01, "LDA": 0.0, "HSE06": 0.01, "methods_agree_on_the_sign": "too close to tell"}, "the polar phase's last filled and first empty levels, in eV": {"HSE06": [0.01, 0.02]}}, "phases": {"polar orthorhombic (Pca2₁)": {"search": "PET-MAD relaxed 275 starts, of which 210 kept this phase, and r²SCAN+rVV10 refined 18.", "r²SCAN+rVV10": {"a_b_c_A": [5.295, 5.073, 5.126], "volume_per_cation_site_A3": 34.43, "by_element": {"Sr": {"coordination": 6.3, "bond_A": 2.448, "bader_charge_e": 1.59}, "Zr": {"coordination": 6.5, "bond_A": 2.138, "bader_charge_e": 2.68}, "O": {"coordination": 3.3, "bond_A": 2.141, "bader_charge_e": -1.35}}, "mean_anion_shifts_from_fluorite_A": {"tetragonal_along_a": 0.345, "polar_along_c": 0.277, "antipolar_along_c": 0.276}, "rms_shift_from_the_pure_phase_A": 0.15}, "r²SCAN": {"a_b_c_A": [5.311, 5.086, 5.142]}, "PBEsol": {"a_b_c_A": [5.281, 5.063, 5.115]}, "LDA": {"a_b_c_A": [5.235, 5.028, 5.074]}, "gap_eV": {"r²SCAN+rVV10": 3.94, "r²SCAN": 3.98, "PBEsol": 3.5, "LDA": 3.46, "HSE06": 5.05}, "lowest_sites_found": [{"what": "anion vacancy", "bonded_sites": ["Sr", "Zr", "Zr"], "nearest_dopant_A": 2.0, "nearest_vacancy_A": 7.2}, {"what": "anion vacancy", "bonded_sites": ["Sr", "Zr", "Zr"], "nearest_dopant_A": 2.0, "nearest_vacancy_A": 7.2}]}, "monoclinic (P2₁/c)": {"search": "PET-MAD relaxed 171 starts, of which 164 kept this phase, and r²SCAN+rVV10 refined 18.", "r²SCAN+rVV10": {"a_b_c_A": [5.301, 5.144, 5.259], "angles_deg": [90.0, 90.0, 98.7], "volume_per_cation_site_A3": 35.44, "by_element": {"Sr": {"coordination": 5.8, "bond_A": 2.405, "bader_charge_e": 1.59}, "Zr": {"coordination": 6.5, "bond_A": 2.137, "bader_charge_e": 2.67}, "O": {"coordination": 3.3, "bond_A": 2.141, "bader_charge_e": -1.34}}}, "r²SCAN": {"a_b_c_A": [5.335, 5.17, 5.261], "angles_deg": [90.0, 90.0, 99.0]}, "PBEsol": {"a_b_c_A": [5.307, 5.148, 5.241], "angles_deg": [90.0, 90.0, 99.2]}, "LDA": {"a_b_c_A": [5.252, 5.105, 5.208], "angles_deg": [90.0, 90.0, 99.1]}, "gap_eV": {"r²SCAN+rVV10": 4.04, "r²SCAN": 4.1, "PBEsol": 3.59, "LDA": 3.53, "HSE06": 5.12}, "last_filled_and_first_empty_levels'_shifts_from_the_polar_phase_eV": {"HSE06": [-0.02, 0.05]}, "lowest_sites_found": [{"what": "anion vacancy", "bonded_sites": ["Sr", "Zr", "Zr"], "nearest_dopant_A": 2.1, "nearest_vacancy_A": 7.1}, {"what": "anion vacancy", "bonded_sites": ["Sr", "Zr", "Zr"], "nearest_dopant_A": 2.1, "nearest_vacancy_A": 7.1}]}, "antipolar orthorhombic (Pbca)": {"search": "PET-MAD relaxed 171 starts, of which 171 kept this phase, and r²SCAN+rVV10 refined 5.", "r²SCAN+rVV10": {"a_b_c_A": [5.243, 5.082, 5.149], "volume_per_cation_site_A3": 34.3, "by_element": {"Sr": {"coordination": 7.0, "bond_A": 2.486, "bader_charge_e": 1.6}, "Zr": {"coordination": 6.6, "bond_A": 2.141, "bader_charge_e": 2.68}, "O": {"coordination": 3.3, "bond_A": 2.146, "bader_charge_e": -1.35}}}, "r²SCAN": {"a_b_c_A": [5.255, 5.094, 5.162]}, "PBEsol": {"a_b_c_A": [5.227, 5.072, 5.137]}, "LDA": {"a_b_c_A": [5.18, 5.039, 5.098]}, "gap_eV": {"r²SCAN+rVV10": 4.07, "r²SCAN": 4.08, "PBEsol": 3.58, "LDA": 3.58, "HSE06": 5.18}, "last_filled_and_first_empty_levels'_shifts_from_the_polar_phase_eV": {"HSE06": [0.01, 0.14]}, "lowest_sites_found": [{"what": "anion vacancy", "bonded_sites": ["Zr", "Zr", "Zr"], "nearest_dopant_A": 4.2, "nearest_vacancy_A": 2.9}, {"what": "anion vacancy", "bonded_sites": ["Zr", "Zr", "Zr", "Zr"], "nearest_dopant_A": 4.5, "nearest_vacancy_A": 2.9}]}, "tetragonal (P4₂/nmc)": {"search": "PET-MAD relaxed 227 starts, of which 202 kept this phase, and r²SCAN+rVV10 refined 18.", "r²SCAN+rVV10": {"a_b_c_A": [5.161, 5.16, 5.11], "volume_per_cation_site_A3": 34.02, "by_element": {"Sr": {"coordination": 7.6, "bond_A": 2.508, "bader_charge_e": 1.6}, "Zr": {"coordination": 6.7, "bond_A": 2.151, "bader_charge_e": 2.69}, "O": {"coordination": 3.4, "bond_A": 2.16, "bader_charge_e": -1.35}}, "rms_shift_from_the_pure_phase_A": 0.33, "share_of_Hf_and_Zr_with_eight_bonds_of_those_that_vacancies_allow": 0.71}, "r²SCAN": {"a_b_c_A": [5.176, 5.176, 5.122]}, "PBEsol": {"a_b_c_A": [5.145, 5.145, 5.098]}, "LDA": {"a_b_c_A": [5.091, 5.091, 5.057]}, "gap_eV": {"r²SCAN+rVV10": 4.56, "r²SCAN": 4.55, "PBEsol": 4.03, "LDA": 3.95, "HSE06": 5.7}, "last_filled_and_first_empty_levels'_shifts_from_the_polar_phase_eV": {"HSE06": [-0.1, 0.55]}, "note": "It's nearer to the cubic phase than to the tetragonal one, and that shift is from the cubic one.", "lowest_sites_found": [{"what": "anion vacancy", "bonded_sites": ["Zr", "Zr", "Zr", "Zr"], "nearest_dopant_A": 4.2, "nearest_vacancy_A": 6.3}, {"what": "anion vacancy", "bonded_sites": ["Zr", "Zr", "Zr", "Zr"], "nearest_dopant_A": 4.2, "nearest_vacancy_A": 6.3}]}, "non-polar orthorhombic (Pbcn)": {"search": "PET-MAD relaxed 387 starts, of which 0 kept this phase, and r²SCAN+rVV10 refined 2.", "not_found": "In r²SCAN+rVV10 it relaxed to a structure nearer to the tetragonal phase. It ended 0.34 Å rms from the pure tetragonal phase, with 4 atoms over 0.7 Å from its sites, and 20% of the way to the antipolar phase. That end lies at -36.1 meV per formula unit from the polar phase."}}, "r²SCAN+rVV10_structure_of_the_polar_phase": {"cell_A": [[10.591, 0.0, 0.0], [0.0, 10.147, 0.0], [0.0, 0.0, 10.252]], "fractional_positions": {"Sr": "0.0031 0.9868 0.9969; 0.2531 0.2608 0.4993", "Zr": "0.0168 0.0071 0.4988; 0.9890 0.2355 0.2410; 0.9892 0.2376 0.7457; 0.0153 0.5125 0.0032; 0.9953 0.5063 0.5084; 0.9870 0.7363 0.2596; 0.9920 0.7349 0.7352; 0.2352 0.0097 0.2517; 0.2369 0.0126 0.7485; 0.2628 0.2385 0.9980; 0.2403 0.5181 0.2306; 0.2376 0.5105 0.7569; 0.2741 0.7484 0.9977; 0.2727 0.7410 0.5051; 0.5161 0.0130 0.0005; 0.5137 0.0144 0.4979; 0.4837 0.2404 0.2511; 0.4846 0.2393 0.7513; 0.5161 0.5031 0.0015; 0.5214 0.5061 0.5029; 0.4855 0.7433 0.2544; 0.4890 0.7420 0.7495; 0.7366 0.0131 0.2456; 0.7364 0.0116 0.7453; 0.7662 0.2420 0.9995; 0.7696 0.2381 0.4976; 0.7357 0.5036 0.2528; 0.7359 0.5069 0.7548; 0.7491 0.7390 0.0147; 0.7602 0.7476 0.5039", "O": "0.1379 0.1440 0.1262; 0.1087 0.1302 0.3670; 0.1229 0.1296 0.6272; 0.1282 0.1600 0.8683; 0.0718 0.4097 0.1762; 0.0852 0.4006 0.6582; 0.1885 0.4202 0.9395; 0.1357 0.6524 0.1220; 0.1146 0.6001 0.3753; 0.1307 0.6427 0.6207; 0.1129 0.6479 0.8733; 0.0767 0.8971 0.2065; 0.1867 0.9029 0.4409; 0.0644 0.9080 0.6956; 0.1991 0.9046 0.9216; 0.3847 0.1073 0.1214; 0.3782 0.0940 0.3686; 0.3889 0.1039 0.6298; 0.3698 0.1044 0.8760; 0.3133 0.3396 0.1938; 0.4481 0.3483 0.4239; 0.3281 0.3484 0.7085; 0.4390 0.3349 0.9425; 0.3877 0.6063 0.1243; 0.3603 0.6036 0.3736; 0.3872 0.6024 0.6258; 0.3689 0.6091 0.8760; 0.3257 0.8421 0.1782; 0.4387 0.8364 0.4332; 0.3211 0.8372 0.6809; 0.4488 0.8400 0.9300; 0.6322 0.1444 0.1232; 0.6216 0.1453 0.3724; 0.6361 0.1471 0.6217; 0.6162 0.1409 0.8748; 0.5707 0.4067 0.1788; 0.6948 0.4093 0.4307; 0.5778 0.4085 0.6830; 0.6877 0.4130 0.9304; 0.6310 0.6398 0.1330; 0.6135 0.6422 0.3800; 0.6383 0.6442 0.6317; 0.6154 0.6413 0.8797; 0.5786 0.9015 0.1716; 0.6856 0.9096 0.4238; 0.5728 0.9077 0.6775; 0.7102 0.9124 0.9295; 0.8734 0.1156 0.1275; 0.8676 0.1039 0.3743; 0.8822 0.1056 0.6211; 0.8600 0.1252 0.8638; 0.8229 0.3470 0.1740; 0.9529 0.3374 0.4215; 0.8307 0.3517 0.6641; 0.9320 0.3603 0.9138; 0.8824 0.6068 0.1299; 0.8584 0.6088 0.3809; 0.8794 0.6048 0.6311; 0.8704 0.6484 0.8832; 0.8329 0.8470 0.1696; 0.9391 0.8286 0.4417; 0.8226 0.8438 0.6810"}}, "run_times": ["one phase's search with PET-MAD, and its r²SCAN+rVV10 relaxations in our DFT code, 4 runs (94 atoms): 924 to 1,734 s each on 4 vCPUs (AMD EPYC).", "one phase's search with PET-MAD, and its r²SCAN+rVV10 relaxations in our DFT code, 6 runs (94 atoms): 1,629 to 4,375 s each on 8 vCPUs (AMD EPYC, Intel Xeon).", "tighter r²SCAN+rVV10 relaxations of the phases in our DFT code, 4 runs (94 atoms): 49 to 194 s each on 8 vCPUs (AMD EPYC, Intel Xeon).", "r²SCAN+rVV10 single points in our DFT code, with a search for lower electronic states and Bader charges (94 atoms): 1,377 s on 8 vCPUs (Intel Xeon).", "the phases, bands and saddle relaxed again in r²SCAN, in our DFT code, with steps from PET-MAD (94 atoms): 1,144 s on 8 vCPUs (Intel Xeon).", "tighter r²SCAN relaxations of the phases in our DFT code (94 atoms): 148 s on 8 vCPUs (AMD EPYC).", "r²SCAN single points in our DFT code, with a search for lower electronic states (94 atoms): 593 s on 8 vCPUs (AMD EPYC).", "the phases, bands and saddle relaxed again in PBEsol, in our DFT code, with steps from PET-MAD (94 atoms): 851 s on 8 vCPUs (Intel Xeon).", "tighter PBEsol relaxations of the phases in our DFT code (94 atoms): 160 s on 8 vCPUs (AMD EPYC).", "PBEsol single points in our DFT code, with a search for lower electronic states (94 atoms): 105 s on 8 vCPUs (AMD EPYC).", "the phases, bands and saddle relaxed again in LDA, in our DFT code, with steps from PET-MAD (94 atoms): 1,484 s on 8 vCPUs (Intel Xeon).", "tighter LDA relaxations of the phases in our DFT code (94 atoms): 152 s on 8 vCPUs (AMD EPYC).", "LDA single points in our DFT code, with a search for lower electronic states (94 atoms): 120 s on 8 vCPUs (AMD EPYC 9755).", "HSE06 single points in our DFT code, with a search for lower electronic states (94 atoms): 52 s on one H100."]}